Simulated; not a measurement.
{"step": "SiHI2* → SiI2* + H*", "face": "TiSi(210)", "about": "Part of a network of reactions for the thermal atomic layer deposition of TiSi on itself. The slab was cut from the crystal at rev-vdW-DF2's lattice (a = 6.520, b = 3.632, c = 4.994 Å), and is 8.2 Å thick, with its lowest 56% of atoms held and Si outermost. In rev-vdW-DF2 it had the lowest surface energy of 38 endings of 9 low-index faces that aren't polar, each in its smallest cell, at chemical potentials midway between those of the film's equilibria with its two neighbouring solids. In rev-vdW-DF2's tests of this slab with Cl, CO and an adatom, a finer k-mesh than the energies' moved an energy of adsorption by up to 0.005 eV (0.3%), a wider cell (where the site was the same) by 0.006 eV (0.4%), and more held layers by 0.03 eV (1.6%), where the percentages are of those energies' mean size.", "method": "Plane-wave PAW DFT in our DFT code. rev-vdW-DF2 made the structures and vibrations, from starts that learned potentials proposed, and r²SCAN+rVV10, optB88-vdW and RPBE are single points on those structures. optB88-vdW is close kin to rev-vdW-DF2, so their agreement shows little, and RPBE has no dispersion, so it binds large fragments too weakly. A star marks what is adsorbed. Each fragment is alone in its cell on a clean face, where a film that grows is crowded and rough. Energies are electronic, with no zero-point energy unless they say so. The slab is Ti32Si32, with its lowest 36 atoms held, in a cell of 0.97 nm² by 25 Å, with a dipole correction. Its k-mesh is 2×2 shifted for structures and 3×3 shifted for energies, which are extrapolated from a Gaussian smearing of 0.2 eV. Each energy had a search for lower electronic states. rev-vdW-DF2's also tested for a magnet, and the other methods have spin only where it found one. Wavenumbers are with the slab held still, so by the reduced mass the stretch of a bond to one of its atoms is too low, by up to about half where that atom is much the lighter. Reactants and products are each at their lowest found, and apart, from runs that aren't among those timed here. Atoms count as bonded within 1.22 times the sum of their covalent radii plus 0.1 Å, and hollows of different stacking aren't told apart.", "search": "The learned potential PET-MAD began 18 scans and 40 guesses with the bonds half made, and refined the lowest, which it also tried at 24 other places. Another learned potential climbed from 32 copies of the lowest tops. A second search began from a low pose of SiHI2* that DFT had relaxed, and DFT also tried pulling that apart. DFT tried 4 of the lowest paths, and a lower one may exist. Moves between sites and conformers are taken to be faster than the step. One calculator jumped between all these structures, which is the likely cause of any warning on its trajectory's energy.", "known_errors": ["Against 15 barriers of small molecules on Ru, Rh, Ir and NiAl, derived from measurements (three are those of functionals that match molecular beams, one of them RPBE), the mean absolute error was 0.41 eV (46% of the mean size) in rev-vdW-DF2, 0.50 (55%) in r²SCAN+rVV10, 0.35 (39%) in optB88-vdW and 0.16 (18%) in RPBE. On average rev-vdW-DF2 put the 7 from the gas 0.56 eV (77%) too low, the 5 splittings on the surface 0.29 eV (31%) too low and the 3 recombinations 0.28 eV (22%) too high. In rev-vdW-DF2, 29 differences between them of over 0.2 eV (0.87 on average) were 58% off, and 86% had the right sign. So rev-vdW-DF2 missed our pass mark (0.2 eV and 25%, with differences under 50% off and 85% right in sign). RPBE met it. Trends between faces are barely tested. No measured case had a halogen, a precursor or a large ligand, or was on Mo or a silicide.", "A random 162 steps were searched again on PET-MAD alone, about three times as hard and from another seed. In rev-vdW-DF2 its top was over 0.1 eV lower (about 14% of a typical barrier) in 24, and that much higher in 11. Only 10 of the lower ones were converged saddles that lead to the products, and those were at most 0.5 eV lower.", "As a test of the program alone, VASP made r²SCAN+rVV10 single points on the same structures for 1099 steps of smaller fragments without spin. Its barriers differed from our DFT code's by a mean 0.004 eV (0.6% of their mean size), and by at most 0.03."], "outcome": "The top is a saddle that was converged on DFT's forces, with a negative curvature along its mode. DFT relaxations from its two sides gave the structures before and after it. Those could stop at 0.05 eV/Å, so either may be a shelf and no true minimum.", "top_above_the_reactants_eV": {"rev-vdW-DF2": 0.58, "r²SCAN+rVV10": 0.46, "optB88-vdW": 0.68, "RPBE": 0.48, "range": "0.22 eV, 40% of their mean size (0.22 eV without RPBE)"}, "reaction_energy_eV": {"rev-vdW-DF2": 0.05, "r²SCAN+rVV10": 0.05, "optB88-vdW": 0.17, "RPBE": 0.21, "range": "0.16 eV, 133% of their mean size (0.12 eV without RPBE)", "signs": "agree"}, "rates": {"about": "By transition-state theory, at kT/h over the highest in free energy of the top and the two sides, with no tunnelling, diffusion or count of equivalent paths. Where two fragments meet, a constant is per site, and is to be multiplied by both coverages. The adsorbate's atoms vibrate harmonically on a rigid slab, with imaginary modes and those under 50 cm⁻¹ raised to that, which understates the entropy of what is loosely bound.", "°C": [200, 300, 400], "forward": {"rev-vdW-DF2_zero_point_change_to_the_top_eV": -0.08, "rev-vdW-DF2_prefactor_over_the_top_at_300_°C_per_s": "1.1e+13", "log10_rate_constant_per_s": {"rev-vdW-DF2": [7.7, 8.7, 9.4], "r²SCAN+rVV10": [8.9, 9.7, 10.3], "optB88-vdW": [6.7, 7.8, 8.7], "RPBE": [8.7, 9.5, 10.1], "range": [2.2, 1.9, 1.6], "range_without_RPBE": [2.2, 1.9, 1.6]}}, "backward": {"rev-vdW-DF2_zero_point_change_to_the_top_eV": -0.06, "rev-vdW-DF2_prefactor_over_the_top_at_300_°C_per_s": "1.1e+13", "log10_rate_constant_per_s": {"rev-vdW-DF2": [7.9, 8.8, 9.5], "r²SCAN+rVV10": [9.2, 10.0, 10.5], "optB88-vdW": [8.2, 9.1, 9.7], "RPBE": [10.7, 11.2, 11.5], "range": [2.8, 2.4, 2.0], "range_without_RPBE": [1.3, 1.2, 1.0]}}}, "in_rev-vdW-DF2": {"apart": {"SiHI2*": "I to 1 Ti (×2); Si to 1 Si and 1 Ti; H to 1 Ti", "H*": "H to 1 Si and 2 Ti", "SiI2*": "I to 1 Ti; Si to 1 Si and 2 Ti; I to 2 Ti"}, "along_the_path": {"before": {"eV_against_the_top_on_the_structures_mesh": -0.1, "parting_Si2–H3_Å": 1.59, "bonded": "I to 1 Ti (×2); Si to 1 Si and 2 Ti; H to 1 Ti"}, "top": {"eV_against_the_top_on_the_structures_mesh": 0.0, "parting_Si2–H3_Å": 1.91, "bonded": "I to 1 Ti (×2); Si to 1 Si and 2 Ti; H to 1 Ti"}, "after": {"eV_against_the_top_on_the_structures_mesh": -0.34, "parting_Si2–H3_Å": 2.7, "bonded": "I to 1 Ti (×2); Si to 1 Si and 1 Ti; H to 1 Si and 2 Ti"}}, "at_the_top": {"bonds_to_the_slab_Å": {"I1–Ti(s)": [3.11], "Si2–Si(s)": [2.3], "Si2–Ti(s)": [2.43, 3.15], "H3–Ti(s)": [1.89], "I4–Ti(s)": [3.04]}, "own_bonds_Å": {"I1–Si2": 2.57, "Si2–I4": 2.59}, "bader_charge_e": -0.72, "bader_charges_e": {"I1": -0.42, "Si2": 0.47, "H3": -0.35, "I4": -0.42}, "work_function_eV": {"clean": 4.59, "with_it": 4.41}, "d_band_centre_of_the_bonded_atoms_when_clean_eV": 1.03, "largest_move_of_a_slab_atom_Å": 0.24, "wavenumbers_cm-1": "695i 29 36 38 51 63 105 255 271 322 359 1298", "structure_Å": "I1 0.00 0.00 2.75; Si2 1.26 1.78 1.40; H3 -0.06 3.04 0.85; I4 3.22 2.83 2.72; Ti(s) 0.01 -0.67 -0.28; Ti(s) 0.60 2.49 -0.83; Ti(s) 3.80 2.65 -0.25; Si(s) 2.28 0.43 -0.17"}}, "run_times": ["a search for a fragment's poses with the learned potential PET-MAD (68 atoms): 264 s on 16 vCPUs (AMD EPYC).", "a search for a step's saddles with the learned potential PET-MAD, 2 runs (68 atoms): 334 to 507 s each on 16 vCPUs (AMD EPYC, Intel Xeon).", "rev-vdW-DF2 search for a saddle and its ends in our DFT code, with the learned potential PET-MAD choosing the steps, 4 runs (68 atoms): 181 to 1,361 s each on 16 vCPUs (AMD EPYC, Intel Xeon).", "rev-vdW-DF2 relaxation of a slab in our DFT code (64 atoms): 52 s on 16 vCPUs (Intel Xeon).", "rev-vdW-DF2 single point on a slab in our DFT code, with a search for lower electronic states, 3 runs (64 to 68 atoms): 60 to 227 s each on 16 vCPUs (AMD EPYC, Intel Xeon).", "r²SCAN+rVV10 single point on a slab in our DFT code, with a search for lower electronic states, 2 runs (64 to 68 atoms): 261 to 346 s each on 16 vCPUs (Intel Xeon).", "optB88-vdW single point on a slab in our DFT code, with a search for lower electronic states, 2 runs (64 to 68 atoms): 37 to 72 s each on 16 vCPUs (AMD EPYC, Intel Xeon).", "RPBE single point on a slab in our DFT code, with a search for lower electronic states, 2 runs (64 to 68 atoms): 32 to 63 s each on 16 vCPUs (Intel Xeon).", "searches for saddles and their ends with a learned potential, and not DFT (68 atoms): 12 s on one shared H100.", "rev-vdW-DF2 force constants of an adsorbate by finite differences in our DFT code (68 atoms): 461 s on 16 vCPUs (Intel Xeon)."]}